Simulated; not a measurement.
{"formula": "Ca3In4Ge2", "space_group": "P-62m", "property": "plasma frequency and Fermi velocity", "method": {"name": "r²SCAN", "program": "The DFT code and BoltzTraP2 26.3.1", "known_error": "In our tests on 28 metals, its plasma frequencies missed the measured ones by 13% in the median and were mostly too high, most of all in the magnets Fe and FeSn, at 1.7 and 2.6 times the measured."}, "notes": ["BoltzTraP2 interpolated the bands from 209 irreducible k-points. The sums over the Fermi surface are at 300 K, without spin–orbit coupling. The plasma frequency is Drude's, unscreened. All electrons are taken to have one mean free path λ, which isn't calculated. Correlations that make electrons heavier are left out."], "values": {"plasma_frequency_eV": 3.73, "rms_fermi_velocity_1e5_m_per_s": 6.04, "resistivity_times_mean_free_path_1e-16_ohm_m2": 23.2, "lowest_plasma_frequency_eV": 3.63, "highest_plasma_frequency_eV": 3.78, "resistivity_times_mean_free_path_along_best_axis_1e-16_ohm_m2": 22.9, "resistivity_times_mean_free_path_along_worst_axis_1e-16_ohm_m2": 23.8}, "structure": {"cell": {"a": 7.617, "c": 4.527}, "sites": [["Ca", "3f", 0.4173, 0, 0], ["In", "1a", 0, 0, 0], ["In", "3g", 0.7365, 0, 0.5], ["Ge", "2d", "1/3", "2/3", 0.5]], "relaxed_in": "r²SCAN", "starting_structure": "a calculated one from the Alexandria database"}, "ground_state": {"method": "r²SCAN", "program": "dft", "energy_above_hull_meV_per_atom": 42, "magnetic_order": "none"}, "notes_on_the_results": {"notes": ["The plasma frequency is 3.78 eV in the ab plane and 3.63 along c, with a root mean square of 3.73. On their own k-mesh, these sums have 0.37 states per eV and atom at the Fermi level.", "The resistivity times λ is 22.9 × 10⁻¹⁶ Ω m² in the ab plane and 23.8 along c, with a harmonic mean of 23.2."]}, "run_times": {"this_property": ["r²SCAN single point with band energies (9 atoms, 225 k-points, bands at 42 k-points): 20 s on 4 vCPUs (AMD EPYC).", "r²SCAN single point with band energies, 4 runs (9 atoms, 225 k-points): from 12 s (bands at 96 k-points) to 23 s (bands at 320 k-points) on 16 vCPUs (AMD EPYC), summing to 69 s.", "BoltzTraP2, band interpolation and Boltzmann transport, 3 runs (9 atoms, 6 bands): from 5 s (96 irreducible k-points) to 10 s (42 irreducible k-points) on 4 vCPUs (AMD EPYC), summing to 22 s.", "Together these used 21 vCPU-minutes."]}}